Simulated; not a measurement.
{"formula": "YV6Sn4", "space_group": "R-3m", "property": "relaxed structure and formation energy", "method": {"name": "r²SCAN", "program": "dft", "known_error": "On magnetic metals in our tests, it missed measured formation enthalpies by 0.08 eV per atom and volumes by 2% on average. Its competing phases and elements may have used any of our builds. Put on one zero, their energies agreed within 0.13 meV per atom in nine of ten, but about one magnetic run in fifty ended in another state."}, "notes": ["A learned potential took the relaxation's first steps, and DFT finished it. No distortion of lower symmetry was looked for, except any that an order of spins or orbitals brings, so the crystal may be unstable against one.", "The values with spin–orbit coupling rest on a further run, with no atom moved and the spins started along c. All the others leave it out.", "The hull is built from a list of measured and predicted phases of these elements, in the same method. Most of those were relaxed by a learned potential and then loosely by DFT, which in a few left the potential's cell as it was.", "In our tests the cohesive energies of 22 transition metals missed by 0.4 eV per atom on average, and a compound carries its elements' errors in proportion.", "The states at the Fermi level are averaged over about 0.1 eV.", "A label such as Sn1 counts that element's sites, in the structure's order.", "Our list of phases has no other structure of this formula, so none was compared.", "r²SCAN puts grey tin, the reference for Sn, about 0.1 eV per atom too far below white tin, the metal (against the real difference in Mehl et al., arXiv:2010.07168). So a metal's formation energy can be about 0.1 eV too high for each Sn atom, as our fit to measured intermetallics also finds, with a wide scatter. That changes its energy above the hull only where elemental Sn is a competing phase.", "r²SCAN can give a metal moments that are too large, or that the real one lacks, and can choose the wrong order."], "caution": "Some of these results are doubtful; see the notes after them.", "values": {"formation_energy_eV_per_atom": -0.259, "energy_above_hull_meV_per_atom": 35, "cohesive_energy_eV_per_atom": 4.37, "band_gap_eV": 0.0, "states_at_fermi_level_per_eV_per_atom": 0.42, "unenhanced_sommerfeld_coefficient_mJ_per_K2_per_mol_of_atoms": 0.98, "density_g_per_cm3": 7.28, "volume_Å3_per_atom": 18.02, "magnetic_order": "antiferromagnetic", "kind_of_order_is_decided_in_this_method": false, "net_moment_μB_per_formula_unit": 0.0, "formation_energy_with_spin_orbit_eV_per_atom": -0.26, "band_gap_with_spin_orbit_eV": 0.0, "states_at_fermi_level_with_spin_orbit_per_eV_per_atom": 0.41, "dimensions_of_bonding": 3, "is_polar": false, "nearest_neighbours_Å": {"V–V": 2.53, "V–Sn": 2.75, "Y–Sn": 2.91}, "neighbours": {"Y": "8 Sn (2 at 2.91 and 6 at 3.22 Å)", "V": "6 V (2 at 2.53, 2 at 3.04 and 2 at 3.05 Å) and 5 Sn at 2.75 to 2.86 Å", "Sn1": "9 V (3 at 2.75 and 6 at 2.85 Å) and 1 Y at 2.91 Å", "Sn2": "6 V (3 at 2.84 and 3 at 2.86 Å), 3 Y at 3.22 Å and 3 Sn at 3.22 Å"}, "shortest_distances_of_other_pairs_Å": {"Y–V": 3.64}, "lowest_mixture_of_other_formulas": [{"formula": "V2Sn", "space_group": "I4/mmm", "share_of_atoms": 0.818, "formation_energy_eV_per_atom": -0.17, "structure_is_from": "OQMD"}, {"formula": "YSn", "space_group": "Cmcm", "share_of_atoms": 0.182, "formation_energy_eV_per_atom": -0.853, "structure_is_by_analogy": true}], "energy_above_that_mixture_meV_per_atom": 35}, "structure": {"cell": {"a": 5.574, "c": 22.106}, "sites": [["Y", "3a", 0, 0, 0], ["V", "18h", 0.1514, 0.8486, 0.4393], ["Sn", "6c", 0, 0, 0.1315], ["Sn", "6c", 0, 0, 0.3292]], "relaxed_in": "r²SCAN", "before_relaxation": {"source": "a calculated one from the Open Quantum Materials Database", "space_group": "R-3m", "cell": {"a": 5.564, "c": 21.972}, "sites": [["Y", "3a", 0, 0, 0], ["V", "18h", 0.1457, 0.8543, 0.4399], ["Sn", "6c", 0, 0, 0.1323], ["Sn", "6c", 0, 0, 0.3277]]}}, "notes_on_the_results": {"notes": ["The formation energy is relative to hcp Y (ferromagnetic in r²SCAN, unlike the real metal; the moments lower that metal by about 40 meV per Y atom), bcc V and grey Sn.", "The magnetic order is undecided, since the lowest states are too close to rank with confidence.", "In its magnetic order, a distortion strains the crystal by up to 1.0% and shifts atoms by up to 0.08 Å, which is averaged out in the structure that is given."]}, "run_times": {"relaxation_and_ground_state": ["The learned potential PET-OMat, first guess at the structure, which DFT may not use (11 atoms): 9 s on 4 vCPUs (AMD EPYC).", "r²SCAN single point, 9 runs (11 atoms): from 7 s (256 k-points, light settings) to 25 s (245 k-points, spin-polarised, light settings) on 4 vCPUs (AMD EPYC), summing to 2.1 min.", "r²SCAN single point, 12 runs (spin-polarised): from 13 s (11 atoms, 245 k-points, light settings) to 47 s (11 atoms, 450 k-points) on 16 vCPUs (AMD EPYC), summing to 5.3 min.", "r²SCAN relaxation, 4 runs (11 atoms, 196 k-points, 6 steps): from 11 s to 37 s (spin-polarised) on 16 vCPUs (AMD EPYC), summing to 1.9 min.", "r²SCAN single point (22 atoms, 128 k-points, spin-polarised, light settings): 83 s on 16 vCPUs (AMD EPYC).", "r²SCAN single point with band energies (11 atoms, 450 k-points, bands at 580 k-points, spin-polarised): 84 s on 16 vCPUs (AMD EPYC).", "r²SCAN single point with density of states (11 atoms, 98 k-points, 784-point k-mesh for the density of states, spin-polarised): 29 s on 16 vCPUs (AMD EPYC).", "r²SCAN+SOC single point with density of states (11 atoms, 98 k-points, 784-point k-mesh for the density of states): 90 s on 16 vCPUs (Intel Xeon).", "Together these used 3.3 vCPU-hours."]}}